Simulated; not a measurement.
{"formula": "CaAuCdIn", "space_group": "Cmc2_1", "property": "plasma frequency and Fermi velocity", "method": {"name": "r²SCAN", "program": "The DFT code and BoltzTraP2 26.3.1", "known_error": "In our tests on 28 metals, its plasma frequencies missed the measured ones by 13% in the median and were mostly too high, most of all in the magnets Fe and FeSn, at 1.7 and 2.6 times the measured."}, "notes": ["BoltzTraP2 interpolated the bands from 3770 irreducible k-points. The sums over the Fermi surface are at 300 K, without spin–orbit coupling. The plasma frequency is Drude's, unscreened. All electrons are taken to have one mean free path λ, which isn't calculated. Correlations that make electrons heavier are left out."], "structure": {"cell": {"a": 4.512, "b": 10.442, "c": 7.941}, "sites": [["Ca", "4a", 0, 0.0696, 0], ["Au", "4a", 0, 0.2206, 0.4969], ["Cd", "4a", 0, 0.3649, 0.1938], ["In", "4a", 0, 0.3594, 0.8019]], "relaxed_in": "r²SCAN", "starting_structure": "a calculated one from the Open Quantum Materials Database"}, "values": {"plasma_frequency_eV": 4.54, "rms_fermi_velocity_1e5_m_per_s": 6.96, "resistivity_times_mean_free_path_1e-16_ohm_m2": 17.9, "lowest_plasma_frequency_eV": 3.81, "highest_plasma_frequency_eV": 5.14, "resistivity_times_mean_free_path_along_best_axis_1e-16_ohm_m2": 14.5, "resistivity_times_mean_free_path_along_worst_axis_1e-16_ohm_m2": 23.8}, "ground_state": {"method": "r²SCAN", "program": "dft", "energy_above_hull_meV_per_atom": 0, "magnetic_order": "none"}, "notes_on_the_results": {"notes": ["The plasma frequency is 5.14 eV along c, 4.58 along a and 3.81 along b, with a root mean square of 4.54. On their own k-mesh, these sums have 0.38 states per eV and atom at the Fermi level.", "The resistivity times λ is 14.5 × 10⁻¹⁶ Ω m² along c, 17.7 along a and 23.8 along b, with a harmonic mean of 17.9."]}, "run_times": {"this_property": ["r²SCAN single point with band energies (8 atoms, 240 k-points, bands at 75 k-points): 24 s on 4 vCPUs (AMD EPYC).", "r²SCAN single point with band energies, 9 runs (8 atoms, 240 k-points): from 16 s (bands at 480 k-points) to 86 s (bands at 1,400 k-points) on 16 vCPUs, summing to 4.9 min.", "BoltzTraP2, band interpolation and Boltzmann transport, 4 runs (8 atoms, 5 bands): from 5 s (75 irreducible k-points) to 14 s (1,400 irreducible k-points) on 4 vCPUs (AMD EPYC), summing to 32 s.", "BoltzTraP2, band interpolation and Boltzmann transport (8 atoms, 5 bands, 3,770 irreducible k-points): 52 s on 32 vCPUs (AMD EPYC).", "Together these used 1.8 vCPU-hours."]}}